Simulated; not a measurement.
{"formula": "Mg3Cd(CO3)4", "space_group": "R32", "property": "orbital make-up of the electronic states", "method": {"name": "r²SCAN, with Löwdin's projections of the states", "program": "our DFT code", "known_error": "In our tests on 61 crystals, our DFT code and VASP agreed within 0.05 eV on a centre and 1 point on a share nine times in ten, but another choice of orbitals often changes a share by 10 to 60% of itself, and typically moves a centre by 0.1 eV, or by 0.3 for an early metal's d and 0.7 for a metal's p."}, "notes": ["Our DFT code projects the states on free atoms' orbitals, made orthogonal by Löwdin's method, and our own script averages over energy, so counts and shares are approximate.", "A shell's centre is the mean energy of the middle 80% of its filled states, over all its element's atoms, and its marks are the means around their 10% and 90% points. Its count includes its share of the bonds, so a formally empty shell has one too.", "What a shell has below the lowest energy that is counted, as in the 2s bands of N, O and F, is left out, so its count can be short.", "In our tests against measurement (in arXiv:1505.05245 and arXiv:2007.11150), r²SCAN put the d states of Zn and Cd 1.6 to 3.2 eV too high.", "Energies are from the valence-band top, and states are counted down to −12 eV, or −17 for Cd 4d. A shell may have gaps between its marks, so its centre is a mean and needn't be a level. Weight in a distant band can pull a mark far out, and the centre too.", "The shares of the highest filled and the lowest empty state are means over any states that are degenerate with them. Those within 0.3 eV can differ, since a flatter band nearby can outweigh that state.", "The remaining notes are on the crystal's structure and ground state.", "The gap in r²SCAN is typically 20 to 30% too narrow, by our tests."], "caution": "Some of these results are doubtful; see the notes after them.", "structure": {"cell": {"a": 9.491, "c": 7.704}, "sites": [["Mg", "9d", 0.5425, 0, 0], ["Cd", "3a", 0, 0, 0], ["C", "3b", 0, 0, 0.5], ["C", "9e", 0.4582, 0, 0.5], ["O", "9e", 0.593, 0, 0.5], ["O", "9e", 0.8648, 0, 0.5], ["O", "18f", 0.0093, 0.207, 0.1793]], "relaxed_in": "r²SCAN", "starting_structure": "a calculated one from the Alexandria database"}, "values": {"filled_shells": {"Cd 4d": {"electrons_per_atom": 10.0, "centre_eV": -6.51, "lower_mark_eV": -7.3, "upper_mark_eV": -5.2}, "C 2p": {"electrons_per_atom": 1.4, "centre_eV": -6.09, "lower_mark_eV": -7.2, "upper_mark_eV": -4.8}, "O 2p": {"electrons_per_atom": 4.9, "centre_eV": -3.26, "lower_mark_eV": -7.5, "upper_mark_eV": -0.6}}, "shares_within_0.3_eV_of_the_valence_band_top_percent": {"O 2p": 98, "Cd 4d": 1, "the rest": 1}, "shares_within_0.3_eV_of_the_conduction_band_bottom_percent": {"O 2p": 11, "C 2p": 5, "the rest": 84}, "shares_of_the_highest_filled_state_percent": {"O 2p": 98, "Cd 4d": 1, "the rest": 1}, "shares_of_the_lowest_empty_state_percent": {"O 2p": 8, "C 2p": 1, "the rest": 91}}, "ground_state": {"method": "r²SCAN", "program": "our DFT code", "energy_above_hull_meV_per_atom": 13, "magnetic_order": "none"}, "notes_on_the_results": {"notes": ["The rest of the states lies in shells that aren't named, such as most elements' outer s, or in no orbital, as between the atoms. At the conduction-band bottom it is so large that the named shells are a poor description. Most metals' empty p shells aren't projected on, so their neighbours' counts and shares take in part of that weight."]}, "run_times": {"this_property": ["Our DFT code, r²SCAN single point with density of states (20 atoms, 5×5×5 k-mesh, 10×10×10 k-mesh for the density of states): 42 s on 16 vCPUs (Intel Xeon)."]}}